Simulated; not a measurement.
{"formula": "Ba2HfTiN4", "space_group": "P4mm", "property": "infrared spectrum", "method": {"name": "r²SCAN, from the harmonic vibrations at Γ and the Born charges", "program": "dft", "known_error": "In our tests of r²SCAN on 200 measured infrared and Raman lines of 41 crystals, half of the frequencies were within 1.6% and nine in ten within 7%, soft ones worst, but no intensity was compared with a measurement."}, "notes": ["By symmetry, the optical modes are B1, seen in Raman spectra alone; and 6A1 + 7E, seen in both Raman and infrared spectra.", "Only a few kinds of bond are examined in naming a mode's motion, so it may also stretch others.", "The lines are at their harmonic, transverse frequencies. Stability away from Γ wasn't calculated. Intensities are areas, averaged over directions and for a mole of the formula as it's written. A relative one has the largest as 100, and is null where symmetry forbids the line. Brackets give the direction of the field that is absorbed. Only the main shares of the kinetic energy are given.", "The values leave out spin–orbit coupling.", "The remaining notes are on the crystal's structure and ground state.", "The gap in r²SCAN is typically 20 to 30% too narrow, by our tests."], "structure": {"cell": {"a": 4.055, "c": 8.242}, "sites": [["Ba", "1a", 0, 0, 0], ["Ba", "1b", 0.5, 0.5, 0.3194], ["Hf", "1a", 0, 0, 0.5911], ["Ti", "1b", 0.5, 0.5, 0.7571], ["N", "1a", 0, 0, 0.3499], ["N", "1b", 0.5, 0.5, 0.976], ["N", "2c", 0.5, 0, 0.6834]], "relaxed_in": "r²SCAN", "starting_structure": "a calculated one from the Open Quantum Materials Database"}, "values": {"infrared_active_lines": 13, "strongest_line_cm-1": 355, "its_intensity_km_per_mol": 8270, "total_intensity_km_per_mol": 13155, "highest_polar_longitudinal_frequency_cm-1": 825, "lines": [{"frequency_cm-1": 80, "symmetry": "E (⊥ c)", "relative_intensity": 0, "raman_active": true, "kinetic_energy": "Ba 97%"}, {"frequency_cm-1": 87, "symmetry": "E (⊥ c)", "relative_intensity": 6, "raman_active": true, "kinetic_energy": "Ba 49%, Hf 39%"}, {"frequency_cm-1": 104, "symmetry": "A1 (∥ c)", "relative_intensity": 4, "raman_active": true, "kinetic_energy": "Ba 53%, Hf 28%"}, {"frequency_cm-1": 117, "symmetry": "A1 (∥ c)", "relative_intensity": 0, "raman_active": true, "kinetic_energy": "Ba 96%"}, {"frequency_cm-1": 200, "symmetry": "E (⊥ c)", "relative_intensity": 0, "raman_active": true, "kinetic_energy": "N 53%, Ti 36%"}, {"frequency_cm-1": 234, "symmetry": "E (⊥ c)", "relative_intensity": 6, "raman_active": true, "kinetic_energy": "N 83%"}, {"frequency_cm-1": 240, "symmetry": "A1 (∥ c)", "relative_intensity": 1, "raman_active": true, "kinetic_energy": "Ti 50%, Hf 27%, N 23%"}, {"frequency_cm-1": 322, "symmetry": "E (⊥ c)", "relative_intensity": 0, "raman_active": true, "kinetic_energy": "N 63%, Ti 31%"}, {"frequency_cm-1": 331, "symmetry": "B1", "relative_intensity": null, "raman_active": true, "kinetic_energy": "N 100%"}, {"frequency_cm-1": 355, "symmetry": "E (⊥ c)", "relative_intensity": 100, "raman_active": true, "kinetic_energy": "N 81%", "motion": "stretches Ti–N"}, {"frequency_cm-1": 504, "symmetry": "A1 (∥ c)", "relative_intensity": 4, "raman_active": true, "kinetic_energy": "N 80%"}, {"frequency_cm-1": 612, "symmetry": "E (⊥ c)", "relative_intensity": 4, "raman_active": true, "kinetic_energy": "N 99%"}, {"frequency_cm-1": 634, "symmetry": "A1 (∥ c)", "relative_intensity": 26, "raman_active": true, "kinetic_energy": "N 93%"}, {"frequency_cm-1": 784, "symmetry": "A1 (∥ c)", "relative_intensity": 7, "raman_active": true, "kinetic_energy": "N 79%, Ti 20%", "motion": "stretches Ti–N"}]}, "ground_state": {"method": "r²SCAN", "program": "dft", "energy_above_hull_meV_per_atom": 6, "magnetic_order": "none"}, "notes_on_the_results": {"notes": ["The Born charges, as means over directions and each element's atoms, are 2.87 for Ba, 3.97 for Hf, 4.16 for Ti and −3.47 for N. A line's dipole needn't follow from the mean Born charges, since their principal values run from 2.77 to 4.86 for Ti and from −4.99 to −1.59 for N."]}, "run_times": {"this_property": ["r²SCAN DFPT Γ-point phonons, permittivity and Born charges with their ground state (8 atoms, 192 k-points, further k-points of its own for the field's response): 38 s on 16 vCPUs (AMD EPYC)."]}}